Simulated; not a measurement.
{"formula": "MgAg4Au", "space_group": "C2/m", "property": "relaxed structure and formation energy", "method": {"name": "r²SCAN", "program": "dft", "known_error": "On alloys and other crystals with few anions or none in our tests, it missed measured formation enthalpies by 0.05 eV per atom and volumes by 1.5% on average. Its competing phases and elements may have used any of our builds. Put on one zero, their energies agreed within 0.13 meV per atom in nine of ten, but about one magnetic run in fifty ended in another state."}, "notes": ["A learned potential took the relaxation's first steps, and DFT finished it. No distortion of lower symmetry was looked for, except any that an order of spins or orbitals brings, so the crystal may be unstable against one.", "The values with spin–orbit coupling rest on a further run, with no atom moved. All the others leave it out.", "The hull is built from a list of measured and predicted phases of these elements, in the same method. Most of those were relaxed by a learned potential and then loosely by DFT, which in a few left the potential's cell as it was.", "In our tests the cohesive energies of 22 transition metals missed by 0.4 eV per atom on average, and a compound carries its elements' errors in proportion.", "The states at the Fermi level are averaged over about 0.1 eV.", "A label such as Ag1 counts that element's sites, in the structure's order.", "The formation energy is relative to hcp Mg, fcc Ag and fcc Au.", "Our list of phases has no other structure of this formula, so none was compared."], "values": {"formation_energy_eV_per_atom": -0.145, "energy_above_hull_meV_per_atom": 58, "cohesive_energy_eV_per_atom": 2.91, "band_gap_eV": 0.0, "states_at_fermi_level_per_eV_per_atom": 0.27, "unenhanced_sommerfeld_coefficient_mJ_per_K2_per_mol_of_atoms": 0.63, "density_g_per_cm3": 10.4, "volume_Å3_per_atom": 17.37, "magnetic_order": "none", "formation_energy_with_spin_orbit_eV_per_atom": -0.146, "band_gap_with_spin_orbit_eV": 0.0, "states_at_fermi_level_with_spin_orbit_per_eV_per_atom": 0.27, "dimensions_of_bonding": 3, "is_polar": false, "nearest_neighbours_Å": {"Ag–Ag": 2.86, "Mg–Au": 2.88}, "neighbours": {"Mg": "2 Au at 2.88 Å and 10 Ag (8 at 2.91 and 2 at 2.92 Å) [cuboctahedron]", "Ag1": "7 Ag at 2.86 to 2.92 Å, 3 Mg (2 at 2.91 and 1 at 2.92 Å) and 2 Au at 2.91 Å [cuboctahedron]", "Ag2": "7 Ag at 2.86 to 2.92 Å, 2 Mg at 2.91 Å and 3 Au (1 at 2.91 and 2 at 2.92 Å) [cuboctahedron]", "Au": "2 Mg at 2.88 Å and 10 Ag (6 at 2.91 and 4 at 2.92 Å) [cuboctahedron]"}, "lowest_mixture_of_other_formulas": [{"formula": "Ag", "share_of_atoms": 0.667}, {"formula": "MgAu", "space_group": "Pm-3m", "share_of_atoms": 0.333, "formation_energy_eV_per_atom": -0.61, "structure_is_from": "the Materials Project"}], "energy_above_that_mixture_meV_per_atom": 58}, "structure": {"cell": {"a": 9.196, "b": 4.147, "c": 5.752, "beta": 108.12}, "sites": [["Mg", "2a", 0, 0, 0], ["Ag", "4i", 0.3344, 0, 0.1668], ["Ag", "4i", 0.3331, 0, 0.6685], ["Au", "2c", 0, 0, 0.5]], "relaxed_in": "r²SCAN", "before_relaxation": {"source": "a calculated one from the Alexandria database", "space_group": "C2/m", "cell": {"a": 9.299, "b": 4.231, "c": 5.806, "beta": 109.76}, "sites": [["Mg", "2a", 0, 0, 0], ["Ag", "4i", 0.3342, 0, 0.1665], ["Ag", "4i", 0.3336, 0, 0.6686], ["Au", "2c", 0, 0, 0.5]]}}, "notes_on_the_results": {"notes": ["No lower state came from starting with parallel spins."]}, "run_times": {"relaxation_and_ground_state": ["The learned potential PET-MAD, first guess at the structure, which DFT may not use (6 atoms): 14 s on 4 vCPUs (AMD EPYC).", "r²SCAN single point, 5 runs (6 atoms): from 9 s (96 k-points, spin-polarised) to 31 s (972 k-points) on 4 vCPUs (AMD EPYC), summing to 87 s.", "r²SCAN relaxation, 2 runs (6 atoms): 14 s (405 k-points, 8 steps) and 18 s (972 k-points, 6 steps) on 16 vCPUs (AMD EPYC).", "r²SCAN single point with band energies (6 atoms, 450 k-points, bands at 516 k-points): 15 s on 16 vCPUs (AMD EPYC).", "r²SCAN single point with density of states (6 atoms, 196 k-points, 1,568-point k-mesh for the density of states): 11 s on 16 vCPUs (AMD EPYC).", "r²SCAN+SOC single point with density of states (6 atoms, 196 k-points, 1,568-point k-mesh for the density of states): 27 s on 16 vCPUs (AMD EPYC).", "Together these used 29 vCPU-minutes."]}}